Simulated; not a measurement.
{"formula": "Tl2ZnMnF6", "space_group": "Fm-3m", "property": "Bader charges", "method": {"name": "r²SCAN+U (U = 1.7 eV on Mn), with Bader's analysis of the density", "program": "our DFT code", "known_error": "In our tests on over 100 crystals, our DFT code's and VASP's mean charges of an element differed by 0.01 e in the median, and by about 0.3 e at most, in perchlorates, where our DFT code's match a calculation with all the electrons."}, "notes": ["A Bader charge is not an oxidation state: in a salt it's usually smaller, and in an alloy it also counts how the atoms share the space.", "Our own script averages the atoms' charges, and gives any maximum of the density on a bond between two like atoms of a non-metal or metalloid to those atoms.", "The values leave out spin–orbit coupling.", "The remaining notes are on the crystal's structure and ground state.", "In our tests on five chlorides and bromides, the gap in r²SCAN with a U was up to 1.5 eV too narrow. We have tested no fluoride, whose gap may be several eV too narrow.", "With spin–orbit coupling a gap in r²SCAN+U is usually too narrow, so it needn't be nearer the real one than the gap without.", "r²SCAN+U can choose the wrong magnetic order, or give one to a crystal that really has none."], "values": {"mean_charges_e": {"Tl": 0.88, "Zn": 1.51, "Mn": 1.65, "F": -0.82}, "mean_basin_volumes_Å3": {"Tl": 24.8, "Zn": 8.5, "Mn": 9.7, "F": 13.1}}, "structure": {"cell": {"a": 8.362}, "sites": [["Tl", "8c", 0.25, 0.25, 0.25], ["Zn", "4a", 0, 0, 0], ["Mn", "4b", 0.5, 0.5, 0.5], ["F", "24e", 0.2451, 0, 0]], "relaxed_in": "r²SCAN+U (U = 1.7 eV on Mn)", "starting_structure": "a calculated one from the Alexandria database"}, "ground_state": {"method": "r²SCAN+U", "program": "our DFT code", "energy_above_hull_meV_per_atom": 0, "magnetic_order": "antiferromagnetic"}, "run_times": {"this_property": ["Our DFT code, r²SCAN+U single point with Bader charges (20 atoms, 216 k-points, spin-polarised): 37 s on 16 vCPUs (Intel Xeon)."]}}